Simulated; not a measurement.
{"material": "amorphous Ba₀.₆Si₀.₄O₁.₄ on 4H-SiC", "family": "amorphous insulators on GaN and silicon carbide", "design": {"channel": "4H-SiC", "host": "Ba", "guest": "Si", "share": 0.4, "nitrogen": 0}, "what": "one periodic stack of amorphous Ba₀.₆Si₀.₄O₁.₄ and 4H-SiC(0001), with two interfaces", "formula": "Ba24C120H24O68Si136", "method": "Quenched from the melt with the learned potential PET-MAD, and partly relaxed in r²SCAN with the channel's inner planes held. The barriers use this stack's line-up, HSE06 edges for the channel, and dielectric-dependent PBE0 edges for the vibrating glass. The channel is two mirrored halves, whose backs are capped with hydrogen and face each other across a gap.", "check_against_measurements": {"summary": "Barriers for holes were compared with 18 photoemission values from three groups, mostly of simple oxides on GaN. A change of insulator within one group's values was 0.63 eV off, against 1.03 eV for predicting no change, but among the metal oxides alone it was hardly better than predicting no change. Barriers for electrons failed the same check (1.6 eV off, no better than no change), and oxynitrides, the interface's own dipole and the other properties are unchecked.", "properties": {"barrier for holes": {"bar": "missed, with an error in a change of 0.63 eV, where 0.5 was allowed and predicting no change gives 1.03", "least_change_taken_as_resolved": "0.65 eV"}}, "failed": {"barrier for electrons": "an error in a change of 1.63 eV, against a bar of 0.50 and 1.60 for predicting no change"}}, "known_limit": "Against 12 measured cases on GaN and SiC, ten of this method's conduction edges were within about 0.8 eV, as often high as low. MgO's was about 3 eV too low, and that of an oxide of Al and Ti 1.5 eV too high. So a change in the barrier for electrons between insulators was no better than predicting none.", "caveats": ["By our own rule, a cell is partly crystallised if its cations' strongest Bragg peak is over half a perfect crystal's. Glassy ones have 0.15 to 0.4 of it, and some lie between.", "The hybrid's gaps of these glasses can miss those of real films by about 2 eV either way. Silica's is 9.9 eV against a measured 8.9 (Afanas'ev and Stesmans, 2000), and MgO's barriers on GaN are 2.3 eV for holes and 0.1 for electrons, against a measured 1.2 and 2.8 (Supardan and colleagues, 2019)."], "quench_ps": 13.8, "partly_crystallised": false, "strongest_bragg_peak_of_the_cations": 0.204, "barriers_ev": {"electrons": -0.337, "holes": 3.479}, "r2scan_gap_at_one_k_point_ev": 1.903, "largest_force_left_ev_angstrom": 0.114, "structure_from_learned_potential": {"lattice_angstrom": [[9.228, 5.328, 0.0], [-9.228, 5.328, 0.0], [0.0, 0.0, 48.883]], "sites_fractional": [["Si", 0.0031, 0.5019, 0.5624], ["Si", 0.1659, 0.8328, 0.5597], ["Si", 0.998, 0.0007, 0.5593], ["Si", 0.1637, 0.3343, 0.5597], ["Si", 0.3331, 0.6697, 0.5608], ["Si", 0.3309, 0.1674, 0.558], ["Si", 0.4956, 0.4951, 0.5621], ["Si", 0.6672, 0.8344, 0.5609], ["Si", 0.4991, 0.0001, 0.5599], ["Si", 0.6606, 0.3292, 0.5628], ["Si", 0.8309, 0.6649, 0.5636], ["Si", 0.8352, 0.1711, 0.5621], ["C", 0.1674, 0.6683, 0.5474], ["C", 0.3324, 0.0001, 0.5472], ["C", 0.1641, 0.1676, 0.5463], ["C", 0.3316, 0.5019, 0.5487], ["C", 0.4998, 0.8338, 0.5477], ["C", 0.4984, 0.3324, 0.5475], ["C", 0.6649, 0.6646, 0.5489], ["C", 0.833, 0.0019, 0.5479], ["C", 0.6655, 0.166, 0.5485], ["C", 0.8315, 0.4985, 0.5497], ["C", 0.9982, 0.8322, 0.5488], ["C", 0.9997, 0.3353, 0.5477], ["Si", 0.1665, 0.6665, 0.5091], ["Si", 0.3334, 0.9999, 0.5086], ["Si", 0.1659, 0.167, 0.5083], ["Si", 0.3331, 0.5007, 0.5095], ["Si", 0.5, 0.8333, 0.5091], ["Si", 0.5006, 0.3338, 0.5091], ["Si", 0.6665, 0.6658, 0.51], ["Si", 0.8332, 0.0006, 0.5093], ["Si", 0.6667, 0.1668, 0.5096], ["Si", 0.8326, 0.4995, 0.5104], ["Si", 0.999, 0.8324, 0.5094], ["Si", 0.9996, 0.3337, 0.5094], ["C", 0.1667, 0.5, 0.4963], ["C", 0.3333, 0.8333, 0.4963], ["C", 0.1667, 1.0, 0.4963], ["C", 0.3333, 0.3333, 0.4963], ["C", 0.5, 0.6667, 0.4963], ["C", 0.5, 0.1667, 0.4963], ["C", 0.6667, 0.5, 0.4963], ["C", 0.8333, 0.8333, 0.4963], ["C", 0.6667, 1.0, 0.4963], ["C", 0.8333, 0.3333, 0.4963], ["C", 0.0, 0.6667, 0.4963], ["C", 0.0, 0.1667, 0.4963], ["Si", 0.1667, 0.5, 0.4576], ["Si", 0.3333, 0.8333, 0.4576], ["Si", 0.1667, 1.0, 0.4576], ["Si", 0.3333, 0.3333, 0.4576], ["Si", 0.5, 0.6667, 0.4576], ["Si", 0.5, 0.1667, 0.4576], ["Si", 0.6667, 0.5, 0.4576], ["Si", 0.8333, 0.8333, 0.4576], ["Si", 0.6667, 1.0, 0.4576], ["Si", 0.8333, 0.3333, 0.4576], ["Si", 0.0, 0.6667, 0.4576], ["Si", 0.0, 0.1667, 0.4576], ["C", 0.1667, 0.6667, 0.4447], ["C", 0.3333, 0.0, 0.4447], ["C", 0.1667, 0.1667, 0.4447], ["C", 0.3333, 0.5, 0.4447], ["C", 0.5, 0.8333, 0.4447], ["C", 0.5, 0.3333, 0.4447], ["C", 0.6667, 0.6667, 0.4447], ["C", 0.8333, 0.0, 0.4447], ["C", 0.6667, 0.1667, 0.4447], ["C", 0.8333, 0.5, 0.4447], ["C", 0.0, 0.8333, 0.4447], ["C", 0.0, 0.3333, 0.4447], ["Si", 0.1667, 0.6667, 0.4061], ["Si", 0.3333, 0.0, 0.4061], ["Si", 0.1667, 0.1667, 0.4061], ["Si", 0.3333, 0.5, 0.4061], ["Si", 0.5, 0.8333, 0.4061], ["Si", 0.5, 0.3333, 0.4061], ["Si", 0.6667, 0.6667, 0.4061], ["Si", 0.8333, 0.0, 0.4061], ["Si", 0.6667, 0.1667, 0.4061], ["Si", 0.8333, 0.5, 0.4061], ["Si", 0.0, 0.8333, 0.4061], ["Si", 0.0, 0.3333, 0.4061], ["C", 1.0, 0.5, 0.3933], ["C", 0.1667, 0.8333, 0.3933], ["C", 0.0, 0.0, 0.3933], ["C", 0.1667, 0.3333, 0.3933], ["C", 0.3333, 0.6667, 0.3933], ["C", 0.3333, 0.1667, 0.3933], ["C", 0.5, 0.5, 0.3933], ["C", 0.6667, 0.8333, 0.3933], ["C", 0.5, 1.0, 0.3933], ["C", 0.6667, 0.3333, 0.3933], ["C", 0.8333, 0.6667, 0.3933], ["C", 0.8333, 0.1667, 0.3933], ["Si", 1.0, 0.5, 0.3546], ["Si", 0.1667, 0.8333, 0.3546], ["Si", 0.0, 0.0, 0.3546], ["Si", 0.1667, 0.3333, 0.3546], ["Si", 0.3333, 0.6667, 0.3546], ["Si", 0.3333, 0.1667, 0.3546], ["Si", 0.5, 0.5, 0.3546], ["Si", 0.6667, 0.8333, 0.3546], ["Si", 0.5, 1.0, 0.3546], ["Si", 0.6667, 0.3333, 0.3546], ["Si", 0.8333, 0.6667, 0.3546], ["Si", 0.8333, 0.1667, 0.3546], ["C", 0.1667, 0.6667, 0.3417], ["C", 0.3333, 0.0, 0.3417], ["C", 0.1667, 0.1667, 0.3417], ["C", 0.3333, 0.5, 0.3417], ["C", 0.5, 0.8333, 0.3417], ["C", 0.5, 0.3333, 0.3417], ["C", 0.6667, 0.6667, 0.3417], ["C", 0.8333, 0.0, 0.3417], ["C", 0.6667, 0.1667, 0.3417], ["C", 0.8333, 0.5, 0.3417], ["C", 0.0, 0.8333, 0.3417], ["C", 0.0, 0.3333, 0.3417], ["H", 0.1667, 0.6667, 0.3198], ["H", 0.3333, 0.0, 0.3198], ["H", 0.1667, 0.1667, 0.3198], ["H", 0.3333, 0.5, 0.3198], ["H", 0.5, 0.8333, 0.3198], ["H", 0.5, 0.3333, 0.3198], ["H", 0.6667, 0.6667, 0.3198], ["H", 0.8333, 0.0, 0.3198], ["H", 0.6667, 0.1667, 0.3198], ["H", 0.8333, 0.5, 0.3198], ["H", 0.0, 0.8333, 0.3198], ["H", 0.0, 0.3333, 0.3198], ["Si", 0.0055, 0.5059, 0.0027], ["Si", 0.1638, 0.8348, 0.0013], ["Si", 0.9993, 0.9997, 0.0005], ["Si", 0.1714, 0.3394, 0.9984], ["Si", 0.3341, 0.6729, 0.999], ["Si", 0.3295, 0.1642, 0.998], ["Si", 0.5032, 0.4962, 0.9988], ["Si", 0.6624, 0.8312, 0.9971], ["Si", 0.5017, 0.0027, 0.9968], ["Si", 0.6722, 0.336, 0.0021], ["Si", 0.8319, 0.668, 0.0013], ["Si", 0.8372, 0.1723, 0.0009], ["C", 0.1684, 0.6711, 0.0136], ["C", 0.3338, 0.0002, 0.0117], ["C", 0.1657, 0.1681, 0.0121], ["C", 0.3375, 0.5041, 0.0119], ["C", 0.5017, 0.8375, 0.0119], ["C", 0.5003, 0.3293, 0.0124], ["C", 0.6657, 0.6674, 0.0124], ["C", 0.8321, 0.0011, 0.0112], ["C", 0.6682, 0.1671, 0.0129], ["C", 0.8359, 0.5039, 0.0141], ["C", 0.9983, 0.8348, 0.0142], ["C", 0.0035, 0.3368, 0.0135], ["Si", 0.1675, 0.6677, 0.0519], ["Si", 0.334, 0.0002, 0.0508], ["Si", 0.1667, 0.1671, 0.0509], ["Si", 0.3344, 0.501, 0.0507], ["Si", 0.5005, 0.8341, 0.0505], ["Si", 0.4995, 0.3323, 0.0512], ["Si", 0.6657, 0.6669, 0.0511], ["Si", 0.8327, 0.9999, 0.0509], ["Si", 0.6662, 0.1658, 0.0515], ["Si", 0.8335, 0.5008, 0.0523], ["Si", 0.9998, 0.8339, 0.0522], ["Si", 0.0009, 0.3336, 0.0518], ["C", 0.1667, 0.5, 0.0643], ["C", 0.3333, 0.8333, 0.0643], ["C", 0.1667, 1.0, 0.0643], ["C", 0.3333, 0.3333, 0.0643], ["C", 0.5, 0.6667, 0.0643], ["C", 0.5, 0.1667, 0.0643], ["C", 0.6667, 0.5, 0.0643], ["C", 0.8333, 0.8333, 0.0643], ["C", 0.6667, 1.0, 0.0643], ["C", 0.8333, 0.3333, 0.0643], ["C", 0.0, 0.6667, 0.0643], ["C", 0.0, 0.1667, 0.0643], ["Si", 0.1667, 0.5, 0.103], ["Si", 0.3333, 0.8333, 0.103], ["Si", 0.1667, 1.0, 0.103], ["Si", 0.3333, 0.3333, 0.103], ["Si", 0.5, 0.6667, 0.103], ["Si", 0.5, 0.1667, 0.103], ["Si", 0.6667, 0.5, 0.103], ["Si", 0.8333, 0.8333, 0.103], ["Si", 0.6667, 1.0, 0.103], ["Si", 0.8333, 0.3333, 0.103], ["Si", 0.0, 0.6667, 0.103], ["Si", 0.0, 0.1667, 0.103], ["C", 0.1667, 0.6667, 0.1159], ["C", 0.3333, 0.0, 0.1159], ["C", 0.1667, 0.1667, 0.1159], ["C", 0.3333, 0.5, 0.1159], ["C", 0.5, 0.8333, 0.1159], ["C", 0.5, 0.3333, 0.1159], ["C", 0.6667, 0.6667, 0.1159], ["C", 0.8333, 0.0, 0.1159], ["C", 0.6667, 0.1667, 0.1159], ["C", 0.8333, 0.5, 0.1159], ["C", 0.0, 0.8333, 0.1159], ["C", 0.0, 0.3333, 0.1159], ["Si", 0.1667, 0.6667, 0.1545], ["Si", 0.3333, 0.0, 0.1545], ["Si", 0.1667, 0.1667, 0.1545], ["Si", 0.3333, 0.5, 0.1545], ["Si", 0.5, 0.8333, 0.1545], ["Si", 0.5, 0.3333, 0.1545], ["Si", 0.6667, 0.6667, 0.1545], ["Si", 0.8333, 0.0, 0.1545], ["Si", 0.6667, 0.1667, 0.1545], ["Si", 0.8333, 0.5, 0.1545], ["Si", 0.0, 0.8333, 0.1545], ["Si", 0.0, 0.3333, 0.1545], ["C", 1.0, 0.5, 0.1673], ["C", 0.1667, 0.8333, 0.1673], ["C", 0.0, 0.0, 0.1673], ["C", 0.1667, 0.3333, 0.1673], ["C", 0.3333, 0.6667, 0.1673], ["C", 0.3333, 0.1667, 0.1673], ["C", 0.5, 0.5, 0.1673], ["C", 0.6667, 0.8333, 0.1673], ["C", 0.5, 1.0, 0.1673], ["C", 0.6667, 0.3333, 0.1673], ["C", 0.8333, 0.6667, 0.1673], ["C", 0.8333, 0.1667, 0.1673], ["Si", 1.0, 0.5, 0.206], ["Si", 0.1667, 0.8333, 0.206], ["Si", 0.0, 0.0, 0.206], ["Si", 0.1667, 0.3333, 0.206], ["Si", 0.3333, 0.6667, 0.206], ["Si", 0.3333, 0.1667, 0.206], ["Si", 0.5, 0.5, 0.206], ["Si", 0.6667, 0.8333, 0.206], ["Si", 0.5, 1.0, 0.206], ["Si", 0.6667, 0.3333, 0.206], ["Si", 0.8333, 0.6667, 0.206], ["Si", 0.8333, 0.1667, 0.206], ["C", 0.1667, 0.6667, 0.2189], ["C", 0.3333, 0.0, 0.2189], ["C", 0.1667, 0.1667, 0.2189], ["C", 0.3333, 0.5, 0.2189], ["C", 0.5, 0.8333, 0.2189], ["C", 0.5, 0.3333, 0.2189], ["C", 0.6667, 0.6667, 0.2189], ["C", 0.8333, 0.0, 0.2189], ["C", 0.6667, 0.1667, 0.2189], ["C", 0.8333, 0.5, 0.2189], ["C", 0.0, 0.8333, 0.2189], ["C", 0.0, 0.3333, 0.2189], ["H", 0.1667, 0.6667, 0.2408], ["H", 0.3333, 0.0, 0.2408], ["H", 0.1667, 0.1667, 0.2408], ["H", 0.3333, 0.5, 0.2408], ["H", 0.5, 0.8333, 0.2408], ["H", 0.5, 0.3333, 0.2408], ["H", 0.6667, 0.6667, 0.2408], ["H", 0.8333, 0.0, 0.2408], ["H", 0.6667, 0.1667, 0.2408], ["H", 0.8333, 0.5, 0.2408], ["H", 0.0, 0.8333, 0.2408], ["H", 0.0, 0.3333, 0.2408], ["O", 0.8213, 0.9951, 0.8204], ["O", 0.6, 0.3979, 0.8673], ["Ba", 0.2517, 0.3246, 0.7576], ["O", 0.3355, 0.1593, 0.8764], ["Si", 0.7971, 0.241, 0.6846], ["O", 0.1407, 0.7059, 0.7801], ["Si", 0.7192, 0.5667, 0.7513], ["O", 0.3367, 0.6953, 0.5951], ["O", 0.2246, 0.0864, 0.7385], ["O", 0.5018, 0.055, 0.8968], ["O", 0.9459, 0.2113, 0.8974], ["Ba", 0.5162, 0.2008, 0.7379], ["O", 0.0376, 0.7144, 0.8304], ["O", 0.3578, 0.3822, 0.8472], ["Si", 0.3852, 0.0339, 0.8739], ["Si", 0.4506, 0.7943, 0.8025], ["O", 0.0247, 0.5121, 0.5947], ["Si", 0.9818, 0.3777, 0.9007], ["O", 0.4787, 0.4768, 0.5946], ["Ba", 0.6182, 0.6554, 0.6263], ["O", 0.3315, 0.8617, 0.6392], ["O", 0.7844, 0.719, 0.7333], ["Ba", 0.0164, 0.8876, 0.7689], ["O", 0.512, 0.9677, 0.7992], ["O", 0.8737, 0.1494, 0.6723], ["O", 0.3043, 0.1592, 0.5916], ["Ba", 0.84, 0.4551, 0.628], ["O", 0.1511, 0.5002, 0.7518], ["O", 0.2369, 0.8841, 0.8744], ["Ba", 0.4301, 0.5885, 0.9352], ["O", 0.733, 0.1752, 0.7151], ["Ba", 0.1247, 0.3415, 0.6606], ["Si", 0.434, 0.0602, 0.8104], ["Ba", 0.7455, 0.1772, 0.8532], ["O", 0.2563, 0.9466, 0.8079], ["O", 0.9987, 0.5002, 0.9687], ["Ba", 0.4332, 0.8958, 0.6895], ["O", 0.0686, 0.9574, 0.6932], ["Si", 0.9843, 0.8225, 0.9542], ["O", 0.5993, 0.7992, 0.6828], ["Ba", 0.4455, 0.1758, 0.6359], ["O", 0.0914, 0.1145, 0.8039], ["Ba", 0.8348, 0.9779, 0.7123], ["O", 0.8017, 0.6032, 0.7802], ["O", 0.8467, 0.6803, 0.9674], ["Ba", 0.5901, 0.5773, 0.6957], ["O", 0.398, 0.389, 0.9023], ["O", 0.4731, 0.9815, 0.5943], ["O", 0.2111, 0.2559, 0.7017], ["Si", 0.9457, 0.1256, 0.8002], ["Ba", 0.1411, 0.1855, 0.9289], ["Ba", 0.597, 0.4946, 0.8153], ["O", 0.6578, 0.8275, 0.9641], ["O", 0.1719, 0.3456, 0.9657], ["Ba", 0.9723, 0.6536, 0.7022], ["O", 0.1764, 0.1577, 0.6364], ["O", 0.757, 0.4612, 0.7327], ["O", 0.6692, 0.8433, 0.5938], ["Si", 0.3279, 0.8343, 0.607], ["O", 0.6659, 0.913, 0.8655], ["O", 0.9349, 0.4257, 0.8725], ["Ba", 0.8642, 0.6201, 0.8786], ["O", 0.5122, 0.0192, 0.9637], ["O", 0.3637, 0.1191, 0.6914], ["O", 0.6387, 0.311, 0.5956], ["Si", 0.2138, 0.1017, 0.7046], ["O", 0.8569, 0.3673, 0.9237], ["Ba", 0.1753, 0.467, 0.8473], ["O", 0.1631, 0.3118, 0.5938], ["O", 0.959, 0.2755, 0.8119], ["O", 0.9895, 0.9711, 0.9662], ["Si", 0.2374, 0.6718, 0.7567], ["Ba", 0.6885, 0.0044, 0.9274], ["Si", 0.1728, 0.7657, 0.812], ["O", 0.8413, 0.1814, 0.5948], ["O", 0.5626, 0.757, 0.8177], ["Ba", 0.7025, 0.0234, 0.6302], ["O", 0.9271, 0.4099, 0.6822], ["Ba", 0.0235, 0.8575, 0.6369], ["O", 0.1858, 0.8367, 0.594], ["Si", 0.1655, 0.1687, 0.6041], ["O", 0.3155, 0.1564, 0.9652], ["O", 0.5406, 0.4784, 0.7532], ["Si", 0.4291, 0.343, 0.8727], ["Si", 0.7067, 0.8527, 0.8394], ["O", 0.9975, 0.8194, 0.9218], ["O", 0.3209, 0.6867, 0.9666], ["O", 0.5158, 0.4801, 0.9664], ["Ba", 0.2424, 0.7826, 0.9254], ["O", 0.4665, 0.0743, 0.8432], ["O", 0.3026, 0.7306, 0.822], ["Si", 0.8607, 0.3584, 0.9567], ["O", 0.8095, 0.6444, 0.6628], ["O", 0.713, 0.3502, 0.9684], ["Ba", 0.0755, 0.9805, 0.8485], ["O", 0.393, 0.7144, 0.7732], ["O", 0.8483, 0.2039, 0.9663], ["Ba", 0.8852, 0.3492, 0.7629], ["O", 0.4973, 0.2082, 0.7944], ["O", 0.0193, 0.02, 0.5936], ["O", 0.6641, 0.2069, 0.6634], ["O", 0.2588, 0.7674, 0.7302], ["O", 0.7776, 0.7531, 0.8448], ["O", 0.8367, 0.6742, 0.597], ["Ba", 0.5169, 0.2619, 0.9328], ["O", 0.9057, 0.1025, 0.7678], ["O", 0.1471, 0.4969, 0.9071], ["O", 0.1312, 0.828, 0.9677]]}, "structure_after_r2scan": {"lattice_angstrom": [[9.228, 5.328, 0.0], [-9.228, 5.328, 0.0], [0.0, 0.0, 48.883]], "sites_fractional": [["Si", 0.0042, 0.5021, 0.5618], ["Si", 0.1666, 0.8323, 0.5591], ["Si", 0.998, 1.0, 0.5594], ["Si", 0.1636, 0.3331, 0.5598], ["Si", 0.3329, 0.6683, 0.5602], ["Si", 0.3308, 0.1663, 0.558], ["Si", 0.4945, 0.4938, 0.5618], ["Si", 0.6667, 0.8321, 0.5608], ["Si", 0.4993, 0.9992, 0.5596], ["Si", 0.6602, 0.329, 0.5626], ["Si", 0.8321, 0.6639, 0.5632], ["Si", 0.8346, 0.1711, 0.5619], ["C", 0.1675, 0.668, 0.547], ["C", 0.3329, 0.9999, 0.5472], ["C", 0.1642, 0.1665, 0.5464], ["C", 0.331, 0.5005, 0.5485], ["C", 0.5003, 0.8332, 0.5476], ["C", 0.498, 0.3316, 0.5474], ["C", 0.6651, 0.6634, 0.549], ["C", 0.8327, 0.0012, 0.5483], ["C", 0.6652, 0.1657, 0.5485], ["C", 0.8316, 0.4975, 0.5497], ["C", 0.9987, 0.8321, 0.5488], ["C", 0.9999, 0.3344, 0.5477], ["Si", 0.1667, 0.6665, 0.5089], ["Si", 0.3336, 1.0, 0.5086], ["Si", 0.1658, 0.1668, 0.5084], ["Si", 0.3328, 0.5004, 0.5094], ["Si", 0.5003, 0.8332, 0.509], ["Si", 0.5004, 0.3335, 0.5091], ["Si", 0.6665, 0.6654, 0.5099], ["Si", 0.8332, 0.0005, 0.5094], ["Si", 0.6665, 0.1667, 0.5096], ["Si", 0.8325, 0.4992, 0.5103], ["Si", 0.9991, 0.8324, 0.5094], ["Si", 0.9997, 0.3335, 0.5093], ["C", 0.1667, 0.5, 0.4963], ["C", 0.3333, 0.8333, 0.4963], ["C", 0.1667, 1.0, 0.4963], ["C", 0.3333, 0.3333, 0.4963], ["C", 0.5, 0.6667, 0.4963], ["C", 0.5, 0.1667, 0.4963], ["C", 0.6667, 0.5, 0.4963], ["C", 0.8333, 0.8333, 0.4963], ["C", 0.6667, 1.0, 0.4963], ["C", 0.8333, 0.3333, 0.4963], ["C", 0.0, 0.6667, 0.4963], ["C", 0.0, 0.1667, 0.4963], ["Si", 0.1667, 0.5, 0.4576], ["Si", 0.3333, 0.8333, 0.4576], ["Si", 0.1667, 1.0, 0.4576], ["Si", 0.3333, 0.3333, 0.4576], ["Si", 0.5, 0.6667, 0.4576], ["Si", 0.5, 0.1667, 0.4576], ["Si", 0.6667, 0.5, 0.4576], ["Si", 0.8333, 0.8333, 0.4576], ["Si", 0.6667, 1.0, 0.4576], ["Si", 0.8333, 0.3333, 0.4576], ["Si", 0.0, 0.6667, 0.4576], ["Si", 0.0, 0.1667, 0.4576], ["C", 0.1667, 0.6667, 0.4447], ["C", 0.3333, 0.0, 0.4447], ["C", 0.1667, 0.1667, 0.4447], ["C", 0.3333, 0.5, 0.4447], ["C", 0.5, 0.8333, 0.4447], ["C", 0.5, 0.3333, 0.4447], ["C", 0.6667, 0.6667, 0.4447], ["C", 0.8333, 0.0, 0.4447], ["C", 0.6667, 0.1667, 0.4447], ["C", 0.8333, 0.5, 0.4447], ["C", 0.0, 0.8333, 0.4447], ["C", 0.0, 0.3333, 0.4447], ["Si", 0.1667, 0.6667, 0.4061], ["Si", 0.3333, 0.0, 0.4061], ["Si", 0.1667, 0.1667, 0.4061], ["Si", 0.3333, 0.5, 0.4061], ["Si", 0.5, 0.8333, 0.4061], ["Si", 0.5, 0.3333, 0.4061], ["Si", 0.6667, 0.6667, 0.4061], ["Si", 0.8333, 0.0, 0.4061], ["Si", 0.6667, 0.1667, 0.4061], ["Si", 0.8333, 0.5, 0.4061], ["Si", 0.0, 0.8333, 0.4061], ["Si", 0.0, 0.3333, 0.4061], ["C", 1.0, 0.5, 0.3933], ["C", 0.1667, 0.8333, 0.3933], ["C", 0.0, 0.0, 0.3933], ["C", 0.1667, 0.3333, 0.3933], ["C", 0.3333, 0.6667, 0.3933], ["C", 0.3333, 0.1667, 0.3933], ["C", 0.5, 0.5, 0.3933], ["C", 0.6667, 0.8333, 0.3933], ["C", 0.5, 1.0, 0.3933], ["C", 0.6667, 0.3333, 0.3933], ["C", 0.8333, 0.6667, 0.3933], ["C", 0.8333, 0.1667, 0.3933], ["Si", 1.0, 0.5, 0.3546], ["Si", 0.1667, 0.8333, 0.3546], ["Si", 0.0, 0.0, 0.3546], ["Si", 0.1667, 0.3333, 0.3546], ["Si", 0.3333, 0.6667, 0.3546], ["Si", 0.3333, 0.1667, 0.3546], ["Si", 0.5, 0.5, 0.3546], ["Si", 0.6667, 0.8333, 0.3546], ["Si", 0.5, 1.0, 0.3546], ["Si", 0.6667, 0.3333, 0.3546], ["Si", 0.8333, 0.6667, 0.3546], ["Si", 0.8333, 0.1667, 0.3546], ["C", 0.1667, 0.6667, 0.3417], ["C", 0.3333, 0.0, 0.3417], ["C", 0.1667, 0.1667, 0.3417], ["C", 0.3333, 0.5, 0.3417], ["C", 0.5, 0.8333, 0.3417], ["C", 0.5, 0.3333, 0.3417], ["C", 0.6667, 0.6667, 0.3417], ["C", 0.8333, 0.0, 0.3417], ["C", 0.6667, 0.1667, 0.3417], ["C", 0.8333, 0.5, 0.3417], ["C", 0.0, 0.8333, 0.3417], ["C", 0.0, 0.3333, 0.3417], ["H", 0.1667, 0.6667, 0.3198], ["H", 0.3333, 0.0, 0.3198], ["H", 0.1667, 0.1667, 0.3198], ["H", 0.3333, 0.5, 0.3198], ["H", 0.5, 0.8333, 0.3198], ["H", 0.5, 0.3333, 0.3198], ["H", 0.6667, 0.6667, 0.3198], ["H", 0.8333, 0.0, 0.3198], ["H", 0.6667, 0.1667, 0.3198], ["H", 0.8333, 0.5, 0.3198], ["H", 0.0, 0.8333, 0.3198], ["H", 0.0, 0.3333, 0.3198], ["Si", 0.0045, 0.5045, 0.0025], ["Si", 0.1637, 0.8339, 0.0014], ["Si", 0.9984, 0.9983, 0.0007], ["Si", 0.1706, 0.3381, 0.9984], ["Si", 0.334, 0.6714, 0.9989], ["Si", 0.3286, 0.1628, 0.9982], ["Si", 0.5034, 0.4951, 0.9989], ["Si", 0.6615, 0.8284, 0.9978], ["Si", 0.5013, 0.0018, 0.9973], ["Si", 0.6711, 0.335, 0.0022], ["Si", 0.8317, 0.6667, 0.0015], ["Si", 0.8367, 0.1714, 0.0013], ["C", 0.168, 0.6698, 0.0133], ["C", 0.3333, 0.9992, 0.0117], ["C", 0.1649, 0.1671, 0.012], ["C", 0.3374, 0.503, 0.0116], ["C", 0.5009, 0.8361, 0.0119], ["C", 0.4996, 0.3282, 0.0124], ["C", 0.6657, 0.6656, 0.0126], ["C", 0.8316, 1.0, 0.0112], ["C", 0.6678, 0.1665, 0.0129], ["C", 0.8355, 0.5028, 0.014], ["C", 0.9983, 0.8338, 0.0142], ["C", 0.0033, 0.3361, 0.0134], ["Si", 0.1674, 0.6674, 0.0518], ["Si", 0.3337, 0.9999, 0.0509], ["Si", 0.1665, 0.1668, 0.051], ["Si", 0.3345, 0.5008, 0.0506], ["Si", 0.5001, 0.8338, 0.0507], ["Si", 0.4994, 0.3318, 0.0512], ["Si", 0.6657, 0.6664, 0.0512], ["Si", 0.8325, 0.9998, 0.051], ["Si", 0.6661, 0.1656, 0.0515], ["Si", 0.8335, 0.5007, 0.0523], ["Si", 0.9997, 0.8336, 0.0522], ["Si", 0.001, 0.3336, 0.0518], ["C", 0.1667, 0.5, 0.0643], ["C", 0.3333, 0.8333, 0.0643], ["C", 0.1667, 1.0, 0.0643], ["C", 0.3333, 0.3333, 0.0643], ["C", 0.5, 0.6667, 0.0643], ["C", 0.5, 0.1667, 0.0643], ["C", 0.6667, 0.5, 0.0643], ["C", 0.8333, 0.8333, 0.0643], ["C", 0.6667, 1.0, 0.0643], ["C", 0.8333, 0.3333, 0.0643], ["C", 0.0, 0.6667, 0.0643], ["C", 0.0, 0.1667, 0.0643], ["Si", 0.1667, 0.5, 0.103], ["Si", 0.3333, 0.8333, 0.103], ["Si", 0.1667, 1.0, 0.103], ["Si", 0.3333, 0.3333, 0.103], ["Si", 0.5, 0.6667, 0.103], ["Si", 0.5, 0.1667, 0.103], ["Si", 0.6667, 0.5, 0.103], ["Si", 0.8333, 0.8333, 0.103], ["Si", 0.6667, 1.0, 0.103], ["Si", 0.8333, 0.3333, 0.103], ["Si", 0.0, 0.6667, 0.103], ["Si", 0.0, 0.1667, 0.103], ["C", 0.1667, 0.6667, 0.1159], ["C", 0.3333, 0.0, 0.1159], ["C", 0.1667, 0.1667, 0.1159], ["C", 0.3333, 0.5, 0.1159], ["C", 0.5, 0.8333, 0.1159], ["C", 0.5, 0.3333, 0.1159], ["C", 0.6667, 0.6667, 0.1159], ["C", 0.8333, 0.0, 0.1159], ["C", 0.6667, 0.1667, 0.1159], ["C", 0.8333, 0.5, 0.1159], ["C", 0.0, 0.8333, 0.1159], ["C", 0.0, 0.3333, 0.1159], ["Si", 0.1667, 0.6667, 0.1545], ["Si", 0.3333, 0.0, 0.1545], ["Si", 0.1667, 0.1667, 0.1545], ["Si", 0.3333, 0.5, 0.1545], ["Si", 0.5, 0.8333, 0.1545], ["Si", 0.5, 0.3333, 0.1545], ["Si", 0.6667, 0.6667, 0.1545], ["Si", 0.8333, 0.0, 0.1545], ["Si", 0.6667, 0.1667, 0.1545], ["Si", 0.8333, 0.5, 0.1545], ["Si", 0.0, 0.8333, 0.1545], ["Si", 0.0, 0.3333, 0.1545], ["C", 1.0, 0.5, 0.1673], ["C", 0.1667, 0.8333, 0.1673], ["C", 0.0, 0.0, 0.1673], ["C", 0.1667, 0.3333, 0.1673], ["C", 0.3333, 0.6667, 0.1673], ["C", 0.3333, 0.1667, 0.1673], ["C", 0.5, 0.5, 0.1673], ["C", 0.6667, 0.8333, 0.1673], ["C", 0.5, 1.0, 0.1673], ["C", 0.6667, 0.3333, 0.1673], ["C", 0.8333, 0.6667, 0.1673], ["C", 0.8333, 0.1667, 0.1673], ["Si", 1.0, 0.5, 0.206], ["Si", 0.1667, 0.8333, 0.206], ["Si", 0.0, 0.0, 0.206], ["Si", 0.1667, 0.3333, 0.206], ["Si", 0.3333, 0.6667, 0.206], ["Si", 0.3333, 0.1667, 0.206], ["Si", 0.5, 0.5, 0.206], ["Si", 0.6667, 0.8333, 0.206], ["Si", 0.5, 1.0, 0.206], ["Si", 0.6667, 0.3333, 0.206], ["Si", 0.8333, 0.6667, 0.206], ["Si", 0.8333, 0.1667, 0.206], ["C", 0.1667, 0.6667, 0.2189], ["C", 0.3333, 0.0, 0.2189], ["C", 0.1667, 0.1667, 0.2189], ["C", 0.3333, 0.5, 0.2189], ["C", 0.5, 0.8333, 0.2189], ["C", 0.5, 0.3333, 0.2189], ["C", 0.6667, 0.6667, 0.2189], ["C", 0.8333, 0.0, 0.2189], ["C", 0.6667, 0.1667, 0.2189], ["C", 0.8333, 0.5, 0.2189], ["C", 0.0, 0.8333, 0.2189], ["C", 0.0, 0.3333, 0.2189], ["H", 0.1667, 0.6667, 0.2408], ["H", 0.3333, 0.0, 0.2408], ["H", 0.1667, 0.1667, 0.2408], ["H", 0.3333, 0.5, 0.2408], ["H", 0.5, 0.8333, 0.2408], ["H", 0.5, 0.3333, 0.2408], ["H", 0.6667, 0.6667, 0.2408], ["H", 0.8333, 0.0, 0.2408], ["H", 0.6667, 0.1667, 0.2408], ["H", 0.8333, 0.5, 0.2408], ["H", 0.0, 0.8333, 0.2408], ["H", 0.0, 0.3333, 0.2408], ["O", 0.8266, 0.9736, 0.82], ["O", 0.5941, 0.3973, 0.8688], ["Ba", 0.249, 0.2853, 0.7598], ["O", 0.3438, 0.1461, 0.8762], ["Si", 0.7973, 0.2178, 0.6852], ["O", 0.1575, 0.6906, 0.7772], ["Si", 0.7198, 0.5346, 0.751], ["O", 0.3382, 0.6939, 0.5945], ["O", 0.2199, 0.0442, 0.7397], ["O", 0.5238, 0.0547, 0.8956], ["O", 0.9343, 0.1974, 0.8985], ["Ba", 0.5201, 0.1788, 0.7369], ["O", 0.0568, 0.6929, 0.8282], ["O", 0.3503, 0.3607, 0.846], ["Si", 0.4012, 0.0269, 0.8736], ["Si", 0.4679, 0.7747, 0.8001], ["O", 0.0291, 0.5159, 0.5941], ["Si", 0.9694, 0.364, 0.9002], ["O", 0.4761, 0.4735, 0.5943], ["Ba", 0.6256, 0.6433, 0.6255], ["O", 0.3272, 0.8518, 0.6389], ["O", 0.7841, 0.6914, 0.7347], ["Ba", 0.0107, 0.8509, 0.7702], ["O", 0.5334, 0.95, 0.8002], ["O", 0.8741, 0.1266, 0.6728], ["O", 0.3038, 0.1567, 0.5919], ["Ba", 0.8478, 0.4341, 0.6269], ["O", 0.1665, 0.4752, 0.7528], ["O", 0.2564, 0.8735, 0.8744], ["Ba", 0.4283, 0.5789, 0.9355], ["O", 0.7344, 0.1492, 0.7157], ["Ba", 0.1308, 0.3241, 0.6668], ["Si", 0.4516, 0.0413, 0.8098], ["Ba", 0.7533, 0.1377, 0.8541], ["O", 0.2757, 0.9264, 0.8063], ["O", 0.9965, 0.4982, 0.9681], ["Ba", 0.4419, 0.8839, 0.6877], ["O", 0.0645, 0.9311, 0.6937], ["Si", 0.9841, 0.8207, 0.9543], ["O", 0.5996, 0.7728, 0.682], ["Ba", 0.4504, 0.1704, 0.6347], ["O", 0.0946, 0.0821, 0.8034], ["Ba", 0.8342, 0.9524, 0.7127], ["O", 0.8059, 0.5594, 0.7795], ["O", 0.8472, 0.6785, 0.9675], ["Ba", 0.5928, 0.5524, 0.6949], ["O", 0.3784, 0.3705, 0.9017], ["O", 0.4745, 0.9801, 0.5945], ["O", 0.2038, 0.2229, 0.7059], ["Si", 0.9546, 0.1036, 0.8003], ["Ba", 0.136, 0.1797, 0.9298], ["Ba", 0.5984, 0.4623, 0.8148], ["O", 0.6544, 0.8186, 0.9648], ["O", 0.1719, 0.3446, 0.9655], ["Ba", 0.9755, 0.6355, 0.7015], ["O", 0.1794, 0.1556, 0.6369], ["O", 0.7569, 0.4344, 0.7308], ["O", 0.6684, 0.8352, 0.5939], ["Si", 0.3289, 0.831, 0.6064], ["O", 0.6644, 0.8664, 0.8637], ["O", 0.9192, 0.4036, 0.8715], ["Ba", 0.8471, 0.5956, 0.8811], ["O", 0.5127, 0.0191, 0.9641], ["O", 0.3608, 0.0967, 0.6923], ["O", 0.6386, 0.3124, 0.5957], ["Si", 0.2094, 0.0695, 0.7064], ["O", 0.8523, 0.365, 0.9236], ["Ba", 0.1743, 0.4579, 0.8488], ["O", 0.1618, 0.3088, 0.5938], ["O", 0.9737, 0.2543, 0.8127], ["O", 0.9873, 0.9686, 0.9661], ["Si", 0.2514, 0.6488, 0.7543], ["Ba", 0.6865, 0.9955, 0.9304], ["Si", 0.1921, 0.7461, 0.8093], ["O", 0.8382, 0.1842, 0.5948], ["O", 0.5786, 0.7305, 0.8137], ["Ba", 0.709, 0.0149, 0.6287], ["O", 0.9291, 0.3861, 0.6838], ["Ba", 0.0246, 0.8448, 0.6349], ["O", 0.1887, 0.8367, 0.5936], ["Si", 0.166, 0.1676, 0.6045], ["O", 0.3137, 0.1538, 0.9652], ["O", 0.5425, 0.4469, 0.754], ["Si", 0.4203, 0.329, 0.8727], ["Si", 0.7157, 0.8215, 0.8368], ["O", 0.9954, 0.8154, 0.9217], ["O", 0.3227, 0.683, 0.9662], ["O", 0.5161, 0.4767, 0.9663], ["Ba", 0.2295, 0.761, 0.9263], ["O", 0.4802, 0.066, 0.8426], ["O", 0.3183, 0.7069, 0.819], ["Si", 0.8576, 0.3558, 0.9567], ["O", 0.8118, 0.6215, 0.6629], ["O", 0.71, 0.3477, 0.9681], ["Ba", 0.0888, 0.9494, 0.8479], ["O", 0.4134, 0.7088, 0.7697], ["O", 0.8477, 0.2028, 0.9663], ["Ba", 0.8944, 0.3334, 0.7629], ["O", 0.514, 0.187, 0.793], ["O", 0.0189, 0.0186, 0.594], ["O", 0.663, 0.1853, 0.6646], ["O", 0.264, 0.7298, 0.7262], ["O", 0.7945, 0.7278, 0.8407], ["O", 0.8405, 0.6712, 0.5967], ["Ba", 0.5107, 0.247, 0.9332], ["O", 0.9154, 0.0872, 0.7678], ["O", 0.1357, 0.4857, 0.9054], ["O", 0.1317, 0.8274, 0.9675]]}, "definitions": "The barrier for holes is the channel's valence edge less the insulator's, and that for electrons is the insulator's conduction edge less the channel's. By our own rule, the glass's valence edge passes over one filled level for every 20 anions, which in oxides usually puts it 0.2 to 0.7 eV under the highest, and with nitrogen can put it further. Its conduction edge passes over up to as many empty levels that are spread over fewer than ten atoms.", "run_times": ["r²SCAN and HSE06 on the channel's crystal (8 atoms): 8 s on 16 vCPUs (Intel Xeon).", "melt, quench and vibrations of the glass with PET-MAD, 6 runs (101 atoms): 2,441 to 2,555 s each on 4 vCPUs (AMD EPYC).", "r²SCAN relaxation of the glass in the DFT code, 6 runs (101 atoms): 226 to 687 s each on 16 vCPUs (AMD EPYC, Intel Xeon).", "levels of the glass in the DFT code, once with HSE06 and twice with dielectric-dependent PBE0, 6 runs (101 atoms): 217 to 261 s each on 16 vCPUs (AMD EPYC).", "melt and quench of the insulator on the channel with PET-MAD, 10 runs (276 atoms): 920 to 2,690 s each on 16 vCPUs (AMD EPYC, Intel Xeon).", "r²SCAN relaxation of the stack in the DFT code, 10 runs (372 atoms): 213 to 1,163 s each on 16 vCPUs (AMD EPYC, Intel Xeon)."]}